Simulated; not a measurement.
{"series": "Cu on C's site in 4H-SiC, at each charge, as a scatterer of heat", "what_changes": "the charge", "about": "These values are gathered from the members' own records, and the series may have further members that aren't given here. A pair of members is compared in the methods that have both. The methods disagree on it if two put it in opposite orders, each by more than any stated margin, and it's otherwise too close to tell if one is within that margin. Signs are counted likewise. A percentage is null where the mean size is within the margin. Agreement between methods doesn't show that they're right.", "quantities": [{"quantity": "the thermal resistivity that 1e20 defects per cm³ add at 300 K, in m K/kW", "methods_and_checks": ["Each value is from VASP's force constants in that method, our T-matrix for one defect, and phono3py's Boltzmann equation, with our own sum over the three lowest branches. HSE06 and PBEsol take part of their force constants from r²SCAN, so the three aren't independent. Scattering by free carriers is left out, and for dopants that give them the measured added resistivity is typically four times r²SCAN's. For other impurities r²SCAN's is typically off by a factor of 1.6, either way. Both missed our pass mark of 1.5. Defects nearly always lower the conductivity, so the tally of signs says little here."], "members": [{"member": "a charge of +3", "note": "It's at 2a (0, 0, 0.1874). In r²SCAN the guest has moved 0.5 Å off the site of the C that it replaces, so it isn't a plain substitution.", "r²SCAN": 4.88, "HSE06": 5.09, "PBEsol": 5.38}, {"member": "a charge of 0", "note": "It's at 2a (0, 0, 0.1874).", "r²SCAN": 3.77, "HSE06": 3.84, "PBEsol": 4.26}], "agreement": {"all methods": {"on_each_member's_sign": {"agree": 2, "disagree": 0}, "on_each_pair's_order": {"agree": 1, "disagree": 0}}, "HSE06 against r²SCAN": {"on_each_member's_sign": {"agree": 2, "disagree": 0}, "on_each_pair's_order": {"agree": 1, "disagree": 0}, "mean_difference": 0.14, "mean_absolute_difference_as_percent_of_the_mean_size": 3.2, "mean_absolute_difference_in_changes_between_members_as_percent_of_their_mean_size": 12.6}, "PBEsol against r²SCAN": {"on_each_member's_sign": {"agree": 2, "disagree": 0}, "on_each_pair's_order": {"agree": 1, "disagree": 0}, "mean_difference": 0.495, "mean_absolute_difference_as_percent_of_the_mean_size": 11.4, "mean_absolute_difference_in_changes_between_members_as_percent_of_their_mean_size": 0.9}}}, {"quantity": "the fall in the conductivity, as a mean over directions, at 300 K with 1e20 defects per cm³, in per cent", "methods_and_checks": ["Each value is from VASP's force constants in that method, our T-matrix for one defect, and phono3py's Boltzmann equation, with our own sum over the three lowest branches. HSE06 and PBEsol take part of their force constants from r²SCAN, so the three aren't independent. Scattering by free carriers is left out, and for dopants that give them the measured added resistivity is typically four times r²SCAN's. For other impurities r²SCAN's is typically off by a factor of 1.6, either way. Both missed our pass mark of 1.5. Defects nearly always lower the conductivity, so the tally of signs says little here."], "members": [{"member": "a charge of +3", "note": "It's at 2a (0, 0, 0.1874). In r²SCAN the guest has moved 0.5 Å off the site of the C that it replaces, so it isn't a plain substitution.", "r²SCAN": 66.8, "HSE06": 69.8, "PBEsol": 69.0}, {"member": "a charge of 0", "note": "It's at 2a (0, 0, 0.1874).", "r²SCAN": 60.8, "HSE06": 63.6, "PBEsol": 63.9}], "agreement": {"margin": 1.0, "all methods": {"on_each_member's_sign": {"agree": 2, "disagree": 0}, "on_each_pair's_order": {"agree": 1, "disagree": 0}}, "HSE06 against r²SCAN": {"on_each_member's_sign": {"agree": 2, "disagree": 0}, "on_each_pair's_order": {"agree": 1, "disagree": 0}, "mean_difference": 2.9, "mean_absolute_difference_as_percent_of_the_mean_size": 4.5, "mean_absolute_difference_in_changes_between_members_as_percent_of_their_mean_size": 3.3}, "PBEsol against r²SCAN": {"on_each_member's_sign": {"agree": 2, "disagree": 0}, "on_each_pair's_order": {"agree": 1, "disagree": 0}, "mean_difference": 2.65, "mean_absolute_difference_as_percent_of_the_mean_size": 4.2, "mean_absolute_difference_in_changes_between_members_as_percent_of_their_mean_size": 15.0}}}, {"quantity": "the guest's mean stiffness against being moved alone, as a change in per cent from that of the atom that it replaces", "methods_and_checks": ["Each value is from VASP's force constants in that method, our T-matrix for one defect, and phono3py's Boltzmann equation, with our own sum over the three lowest branches. HSE06 and PBEsol take part of their force constants from r²SCAN, so the three aren't independent. Scattering by free carriers is left out, and for dopants that give them the measured added resistivity is typically four times r²SCAN's. For other impurities r²SCAN's is typically off by a factor of 1.6, either way. Both missed our pass mark of 1.5."], "members": [{"member": "a charge of +3", "note": "It's at 2a (0, 0, 0.1874). In r²SCAN the guest has moved 0.5 Å off the site of the C that it replaces, so it isn't a plain substitution.", "r²SCAN": -68.0, "HSE06": -71.0, "PBEsol": -68.0}, {"member": "a charge of 0", "note": "It's at 2a (0, 0, 0.1874).", "r²SCAN": -24.0, "HSE06": -30.0, "PBEsol": -27.0}], "agreement": {"margin": 2.0, "all methods": {"on_each_member's_sign": {"agree": 2, "disagree": 0}, "on_each_pair's_order": {"agree": 1, "disagree": 0}}, "HSE06 against r²SCAN": {"on_each_member's_sign": {"agree": 2, "disagree": 0}, "on_each_pair's_order": {"agree": 1, "disagree": 0}, "mean_difference": -4.5, "mean_absolute_difference_as_percent_of_the_mean_size": 9.8, "mean_absolute_difference_in_changes_between_members_as_percent_of_their_mean_size": 6.8}, "PBEsol against r²SCAN": {"on_each_member's_sign": {"agree": 2, "disagree": 0}, "on_each_pair's_order": {"agree": 1, "disagree": 0}, "mean_difference": -1.5, "mean_absolute_difference_as_percent_of_the_mean_size": 3.3, "mean_absolute_difference_in_changes_between_members_as_percent_of_their_mean_size": 6.8}}}]}